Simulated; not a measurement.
{"formula": "TiRhIn", "space_group": "P-62m", "property": "magnetic ground state among collinear orders", "method": {"name": "r²SCAN", "program": "dft", "known_error": "On metals with no moment on V to Ni or in an f shell in our tests, it told rightly whether a magnet has a net moment or is an antiferromagnet in 4 of 7, gave moments to 7 of 18 that have no magnetic order, and made weak magnets' moments several times too large. Its competing phases and elements may have used any of our builds. Put on one zero, their energies agreed within 0.13 meV per atom in nine of ten, but about one magnetic run in fifty ended in another state."}, "notes": ["The moments are spins alone, and a site's is that within a sphere whose radius is about 0.4 of its atom's shortest bond."], "caution": "Some of these results are doubtful; see the notes after them.", "structure": {"cell": {"a": 7.583, "c": 3.049}, "sites": [["Ti", "3f", 0.3808, 0, 0], ["Rh", "1a", 0, 0, 0], ["Rh", "2d", "1/3", "2/3", 0.5], ["In", "3g", 0.7102, 0, 0.5]], "relaxed_in": "r²SCAN", "starting_structure": "a calculated one from the Alexandria database"}, "values": {"magnetic_order": "ferromagnetic", "kind_of_order_is_decided_in_this_method": false, "net_moment_μB_per_formula_unit": 0.13, "magnetisation_T": 0.029, "site_moments_μB": {"Ti": [0.41, -0.04]}, "spin_polarisation_at_fermi_level_percent": -1, "list_of_orders": [{"order": "spins opposed in 2/3 of the Ti–Ti pairs at 4.10 Å and 2/3 at 5.00 Å", "energy_meV_per_magnetic_atom": -1.8}, {"order": "parallel spins (0.1 μB on Ti)", "energy_meV_per_magnetic_atom": 0}, {"order": "spins opposed in 2/3 of the Ti–Ti pairs at 4.10 Å and none at 5.00 Å", "energy_meV_per_magnetic_atom": 0.8}, {"order": "no moments", "energy_meV_per_magnetic_atom": 3.9}]}, "ground_state": {"method": "r²SCAN", "program": "dft", "energy_above_hull_meV_per_atom": 83}, "notes_on_the_results": {"notes": ["By their coarse meshes of k-points, the list's energies can be several meV off.", "The polarisation is averaged over about 0.1 eV, and is negative since it favours the minority spin.", "The magnetic order is undecided, since the lowest states are too close to rank with confidence. The values are for one of them. DFT often gives a metal weak moments that the real one lacks, so this one's may not be real.", "This is the lowest state found from seven collinear starts. The list's distances and energies, per magnetic atom, are from rougher runs with fewer k-points, on the structure relaxed from parallel spins. The differences below zero are too small for those runs to tell, and the lowest had no final run. The atoms that count as magnetic here are 1/3 of the Ti.", "In its magnetic order, a distortion strains the crystal by up to 1.6% and shifts atoms by up to 0.05 Å, which is averaged out in the structure that is given."]}}